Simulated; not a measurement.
{"material": "RuAl(110) on B-ended Ta₂B(001) (CuAl₂ structure)", "family": "metal films on ceramics with which they would react", "design": {"metal": "RuAl(110)", "substrate": "Ta2B(001):B"}, "interface": "RuAl(110) on B-ended Ta₂B(001) (CuAl₂ structure)", "metal_structure": "caesium chloride", "model": "A clean film on a clean face, at 0 K. It is strained to a common cell with at least six of its atoms to a layer, and never to a smaller one or a multiple of that, even where the two lattices match, so it usually meets the face at many different sites. The work of adhesion is the work to part them, or twice the metal's surface energy if that is less. The contact angle follows from it by the Young–Dupré equation.", "method": "r²SCAN+rVV10 with PAW at 450 eV, in the DFT code. The learned potential PET-MAD searched for the face's reconstruction and the film's placing, and DFT relaxed the lowest that it found, with the ceramic's lower half held and the film's outer layers rigid. There is no dipole correction. Each material's crystal and surface energy, and an insulator's band edges, were calculated once beforehand, and aren't among this design's timed runs.", "check_against_measurements": {"summary": "This method failed its check. On 45 pairs that would react, changes in the work of adhesion were 1.3 J/m² from those of liquid drops, mostly read at second hand, where 0.45 was allowed and predicting none gives 0.94. Under half of the large changes had the right sign. The drops' works were divided by 0.78, for temperature. A real drop lies on the products of its reaction, while this film lies on the unreacted crystal. The angle was not scored, and the height and any barrier are unchecked.", "properties": {}}, "warnings": ["This face's ending names its highest atoms, or an ionic crystal's highest cation, which needn't make up its whole outer plane.", "The film is perfectly ordered, and none of its elements is let gather at a face. Its contact angle is only formal."], "work_of_adhesion_J_per_m2": 4.76, "work_to_part_J_per_m2": 4.76, "work_to_part_before_sides_relax_J_per_m2": 5.44, "work_to_part_by_PET_MAD_J_per_m2": 4.24, "given_back_as_sides_relax_J_per_m2": {"film": 0.36, "ceramic": 0.32}, "contact_angle_degrees": 40, "metal_surface_energy_J_per_m2": 2.7, "ceramic_surface_energy_mean_of_both_faces_J_per_m2": 3.34, "first_layer_above_highest_ceramic_atom_angstrom": 1.58, "first_layer_to_nearest_ceramic_atom": {"Al–Ta": {"least_angstrom": 2.77, "mean_angstrom": 2.85, "film_atoms": 8, "film_atoms_near_the_least": 8, "near_means_within_angstrom": 0.35}, "Al–B": {"least_angstrom": 2.11, "mean_angstrom": 2.41, "film_atoms": 8, "film_atoms_near_the_least": 4, "near_means_within_angstrom": 0.35}, "Ru–Ta": {"least_angstrom": 2.57, "mean_angstrom": 2.6, "film_atoms": 8, "film_atoms_near_the_least": 8, "near_means_within_angstrom": 0.35}, "Ru–B": {"least_angstrom": 2.11, "mean_angstrom": 2.21, "film_atoms": 8, "film_atoms_near_the_least": 8, "near_means_within_angstrom": 0.35}}, "in_the_top_angstrom_of_a_cell_of_the_bare_face": "2 B and 4 Ta", "area_angstrom2": 100.1, "film_principal_strains": [0.0288, -0.0301], "angle_as_laid_between_film_shortest_in_plane_bond_and_face_shortest_repeat_degrees": 33.7, "k_mesh": [5, 2, 1], "crystals": ["Ta₂B is indexed in I4/mcm, with a = 5.775 Å, c = 4.853 Å, as DFT relaxed it. It started from the Crystallography Open Database's entry 1511330, which PET-MAD relaxed first.", "RuAl is indexed in Pm-3m, with a = 2.977 Å, as DFT relaxed it. It started from the Crystallography Open Database's entry 1527371, which PET-MAD relaxed first."], "structure_relaxed_by_PET_MAD": {"cell_angstrom": [[5.775, 0.0, 0.0], [0.0, 17.326, 0.0], [0.0, 0.0, 27.122]], "elements": ["Ta", "Ta", "Ta", "Ta", "Ta", "Ta", "Ta", "Ta", "Ta", "Ta", "Ta", "Ta", "B", "B", "B", "B", "B", "B", "Ta", "Ta", "Ta", "Ta", "Ta", "Ta", "Ta", "Ta", "Ta", "Ta", "Ta", "Ta", "B", "B", "B", "B", "B", "B", "Ta", "Ta", "Ta", "Ta", "Ta", "Ta", "Ta", "Ta", "Ta", "Ta", "Ta", "Ta", "B", "B", "B", "B", "B", "B", "Ta", "Ta", "Ta", "Ta", "Ta", "Ta", "Ta", "Ta", "Ta", "Ta", "Ta", "Ta", "B", "B", "B", "B", "B", "B", "Al", "Al", "Al", "Al", "Al", "Al", "Al", "Al", "Ru", "Ru", "Ru", "Ru", "Ru", "Ru", "Ru", "Ru", "Al", "Al", "Al", "Al", "Al", "Al", "Al", "Al", "Ru", "Ru", "Ru", "Ru", "Ru", "Ru", "Ru", "Ru", "Al", "Al", "Al", "Al", "Al", "Al", "Al", "Al", "Ru", "Ru", "Ru", "Ru", "Ru", "Ru", "Ru", "Ru", "Al", "Al", "Al", "Al", "Al", "Al", "Al", "Al", "Ru", "Ru", "Ru", "Ru", "Ru", "Ru", "Ru", "Ru"], "positions_angstrom": [[4.829, 1.934, 5.5], [4.829, 7.709, 5.5], [4.829, 13.484, 5.5], [0.947, 3.842, 5.5], [0.947, 9.617, 5.5], [0.947, 15.392, 5.5], [1.934, 0.948, 5.5], [1.934, 6.723, 5.5], [1.934, 12.498, 5.5], [3.841, 4.83, 5.501], [3.841, 10.606, 5.501], [3.841, 16.381, 5.501], [2.888, 2.888, 6.632], [2.888, 8.663, 6.632], [2.888, 14.438, 6.632], [0.0, 0.001, 6.638], [0.0, 5.776, 6.638], [0.0, 11.551, 6.638], [1.92, 4.808, 7.89], [1.92, 10.583, 7.89], [1.92, 16.358, 7.89], [4.807, 3.856, 7.889], [4.807, 9.631, 7.889], [4.807, 15.406, 7.889], [3.855, 0.968, 7.889], [3.855, 6.743, 7.889], [3.855, 12.519, 7.889], [0.968, 1.92, 7.89], [0.968, 7.696, 7.89], [0.968, 13.471, 7.89], [0.0, 0.0, 9.082], [0.0, 5.775, 9.082], [0.0, 11.55, 9.082], [2.888, 2.888, 9.082], [2.888, 8.663, 9.082], [2.888, 14.438, 9.082], [4.818, 1.89, 10.352], [4.799, 7.697, 10.377], [4.785, 13.485, 10.32], [0.99, 3.843, 10.321], [0.975, 9.63, 10.377], [0.958, 15.438, 10.353], [1.911, 0.968, 10.377], [1.93, 6.775, 10.353], [1.895, 12.506, 10.321], [3.877, 4.822, 10.32], [3.844, 10.553, 10.353], [3.862, 16.359, 10.378], [2.938, 2.928, 11.642], [2.887, 8.662, 11.802], [2.839, 14.397, 11.642], [5.775, 0.001, 11.804], [5.824, 5.734, 11.643], [5.726, 11.591, 11.644], [2.063, 4.896, 12.666], [1.78, 10.58, 12.832], [1.909, 16.296, 12.896], [4.952, 3.768, 12.665], [4.797, 9.694, 12.893], [4.667, 15.411, 12.834], [3.865, 1.031, 12.891], [3.996, 6.751, 12.833], [3.711, 12.432, 12.664], [1.108, 1.916, 12.834], [0.979, 7.632, 12.894], [0.823, 13.558, 12.667], [5.774, 0.001, 13.664], [5.85, 5.586, 13.552], [5.698, 11.738, 13.55], [2.966, 3.076, 13.549], [2.886, 8.663, 13.663], [2.811, 14.249, 13.55], [5.85, 10.755, 15.421], [5.703, 6.567, 15.423], [5.636, 2.141, 15.322], [5.915, 15.18, 15.322], [8.803, 10.807, 15.322], [8.524, 6.517, 15.323], [8.591, 2.093, 15.42], [8.738, 15.229, 15.422], [7.471, 12.883, 15.013], [7.246, 8.7, 15.248], [6.966, 4.218, 15.01], [7.196, 0.037, 15.247], [4.585, 13.104, 15.011], [4.308, 8.623, 15.246], [4.079, 4.44, 15.012], [4.357, -0.04, 15.248], [5.844, 12.982, 17.341], [5.776, 8.66, 17.433], [5.709, 4.338, 17.341], [5.776, -0.003, 17.423], [8.732, 13.001, 17.341], [8.665, 8.66, 17.424], [8.596, 4.319, 17.341], [8.664, -0.003, 17.434], [7.272, 10.847, 17.416], [7.186, 6.474, 17.399], [7.168, 2.184, 17.416], [7.254, 15.136, 17.399], [4.366, 10.847, 17.398], [4.28, 6.474, 17.417], [4.299, 2.185, 17.399], [4.384, 15.137, 17.416], [5.776, 10.824, 19.517], [5.776, 6.492, 19.517], [5.776, 2.161, 19.517], [5.776, 15.155, 19.517], [8.664, 10.824, 19.517], [8.664, 6.492, 19.517], [8.664, 2.161, 19.517], [8.664, 15.155, 19.517], [7.22, 12.989, 19.517], [7.22, 8.658, 19.517], [7.22, 4.326, 19.517], [7.22, -0.005, 19.517], [4.332, 12.989, 19.517], [4.332, 8.658, 19.517], [4.332, 4.326, 19.517], [4.332, -0.005, 19.517], [5.776, 12.989, 21.622], [5.776, 8.658, 21.622], [5.776, 4.326, 21.622], [5.776, -0.005, 21.622], [8.664, 12.989, 21.622], [8.664, 8.658, 21.622], [8.664, 4.326, 21.622], [8.664, -0.005, 21.622], [7.22, 10.824, 21.622], [7.22, 6.492, 21.622], [7.22, 2.161, 21.622], [7.22, 15.155, 21.622], [4.332, 10.824, 21.622], [4.332, 6.492, 21.622], [4.332, 2.161, 21.622], [4.332, 15.155, 21.622]]}, "structure_relaxed_by_DFT": {"cell_angstrom": [[5.775, 0.0, 0.0], [0.0, 17.326, 0.0], [0.0, 0.0, 27.122]], "elements": ["Ta", "Ta", "Ta", "Ta", "Ta", "Ta", "Ta", "Ta", "Ta", "Ta", "Ta", "Ta", "B", "B", "B", "B", "B", "B", "Ta", "Ta", "Ta", "Ta", "Ta", "Ta", "Ta", "Ta", "Ta", "Ta", "Ta", "Ta", "B", "B", "B", "B", "B", "B", "Ta", "Ta", "Ta", "Ta", "Ta", "Ta", "Ta", "Ta", "Ta", "Ta", "Ta", "Ta", "B", "B", "B", "B", "B", "B", "Ta", "Ta", "Ta", "Ta", "Ta", "Ta", "Ta", "Ta", "Ta", "Ta", "Ta", "Ta", "B", "B", "B", "B", "B", "B", "Al", "Al", "Al", "Al", "Al", "Al", "Al", "Al", "Ru", "Ru", "Ru", "Ru", "Ru", "Ru", "Ru", "Ru", "Al", "Al", "Al", "Al", "Al", "Al", "Al", "Al", "Ru", "Ru", "Ru", "Ru", "Ru", "Ru", "Ru", "Ru", "Al", "Al", "Al", "Al", "Al", "Al", "Al", "Al", "Ru", "Ru", "Ru", "Ru", "Ru", "Ru", "Ru", "Ru", "Al", "Al", "Al", "Al", "Al", "Al", "Al", "Al", "Ru", "Ru", "Ru", "Ru", "Ru", "Ru", "Ru", "Ru"], "positions_angstrom": [[4.829, 1.934, 5.5], [4.829, 7.709, 5.5], [4.829, 13.484, 5.5], [0.947, 3.842, 5.5], [0.947, 9.617, 5.5], [0.947, 15.392, 5.5], [1.934, 0.948, 5.5], [1.934, 6.723, 5.5], [1.934, 12.498, 5.5], [3.841, 4.83, 5.501], [3.841, 10.606, 5.501], [3.841, 16.381, 5.501], [2.888, 2.888, 6.632], [2.888, 8.663, 6.632], [2.888, 14.438, 6.632], [0.0, 0.001, 6.638], [0.0, 5.776, 6.638], [0.0, 11.551, 6.638], [1.92, 4.808, 7.89], [1.92, 10.583, 7.89], [1.92, 16.358, 7.89], [4.807, 3.856, 7.889], [4.807, 9.631, 7.889], [4.807, 15.406, 7.889], [3.855, 0.968, 7.889], [3.855, 6.743, 7.889], [3.855, 12.519, 7.889], [0.968, 1.92, 7.89], [0.968, 7.696, 7.89], [0.968, 13.471, 7.89], [0.0, 0.0, 9.082], [0.0, 5.775, 9.082], [0.0, 11.55, 9.082], [2.888, 2.888, 9.082], [2.888, 8.663, 9.082], [2.888, 14.438, 9.082], [4.808, 1.9, 10.311], [4.804, 7.705, 10.347], [4.804, 13.484, 10.294], [0.97, 3.842, 10.294], [0.971, 9.621, 10.347], [0.967, 15.426, 10.311], [1.916, 0.958, 10.347], [1.92, 6.763, 10.311], [1.917, 12.505, 10.294], [3.858, 4.821, 10.294], [3.855, 10.562, 10.311], [3.859, 16.368, 10.347], [2.914, 2.928, 11.59], [2.888, 8.662, 11.733], [2.862, 14.397, 11.59], [5.775, 0.0, 11.733], [5.802, 5.734, 11.59], [5.749, 11.591, 11.59], [2.049, 4.894, 12.632], [1.8, 10.579, 12.788], [1.918, 16.3, 12.837], [4.936, 3.769, 12.632], [4.806, 9.689, 12.837], [4.687, 15.409, 12.788], [3.858, 1.026, 12.837], [3.976, 6.746, 12.788], [3.726, 12.432, 12.633], [1.088, 1.916, 12.788], [0.97, 7.636, 12.837], [0.839, 13.556, 12.632], [5.775, -0.0, 13.614], [5.827, 5.587, 13.522], [5.725, 11.739, 13.523], [2.938, 3.076, 13.523], [2.888, 8.663, 13.613], [2.836, 14.25, 13.522], [5.847, 10.728, 15.368], [5.704, 6.595, 15.368], [5.621, 2.156, 15.256], [5.93, 15.167, 15.255], [8.818, 10.82, 15.255], [8.509, 6.504, 15.255], [8.591, 2.066, 15.368], [8.735, 15.257, 15.368], [7.46, 12.873, 14.964], [7.25, 8.705, 15.181], [6.979, 4.21, 14.964], [7.188, 0.043, 15.181], [4.572, 13.112, 14.966], [4.301, 8.618, 15.181], [4.092, 4.45, 14.965], [4.362, -0.045, 15.181], [5.845, 12.976, 17.293], [5.775, 8.661, 17.381], [5.707, 4.346, 17.292], [5.776, -0.002, 17.357], [8.732, 13.009, 17.292], [8.663, 8.661, 17.357], [8.594, 4.313, 17.292], [8.663, -0.002, 17.381], [7.276, 10.843, 17.343], [7.189, 6.478, 17.337], [7.162, 2.18, 17.343], [7.249, 15.141, 17.337], [4.362, 10.844, 17.338], [4.275, 6.479, 17.343], [4.302, 2.181, 17.338], [4.389, 15.142, 17.343], [5.776, 10.826, 19.44], [5.776, 6.495, 19.44], [5.776, 2.164, 19.44], [5.776, 15.158, 19.44], [8.663, 10.826, 19.44], [8.663, 6.495, 19.44], [8.663, 2.164, 19.44], [8.663, 15.158, 19.44], [7.22, 12.992, 19.441], [7.22, 8.661, 19.441], [7.22, 4.329, 19.441], [7.22, -0.002, 19.441], [4.332, 12.992, 19.441], [4.332, 8.661, 19.441], [4.332, 4.329, 19.441], [4.332, -0.002, 19.441], [5.776, 12.992, 21.546], [5.776, 8.661, 21.546], [5.776, 4.329, 21.546], [5.776, -0.002, 21.546], [8.663, 12.992, 21.546], [8.663, 8.661, 21.546], [8.663, 4.329, 21.546], [8.663, -0.002, 21.546], [7.22, 10.826, 21.546], [7.22, 6.495, 21.546], [7.22, 2.164, 21.546], [7.22, 15.158, 21.546], [4.332, 10.826, 21.546], [4.332, 6.495, 21.546], [4.332, 2.164, 21.546], [4.332, 15.158, 21.546]]}, "notes_on_the_results": {"warnings": ["The ceramic's top, from which the height is taken, is at its highest B, and 0.22 Å above the bare face's. Of the atoms in its outer 1 Å, 6 of 6 B have risen by 0.13 to 0.23 Å and 4 of 12 Ta have sunk by 0.10 Å. The rest have kept their heights within 0.1 Å.", "By PET-MAD's energies of known phases, these two would react, by 0.14 eV an atom. This is their contact before any new phase has grown."]}, "run_times": ["search of a film's placings with PET-MAD (136 atoms): 113 s on 16 vCPUs (AMD EPYC).", "r²SCAN+rVV10 relaxation of a slab, 5 runs (64 to 136 atoms): 75 to 449 s each on 16 vCPUs (AMD EPYC, Intel Xeon)."]}